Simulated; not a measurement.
{"formula": "Ba2ZnSb2", "space_group": "Cmc2_1", "property": "orbital make-up of the electronic states", "method": {"name": "r²SCAN+rVV10, with Löwdin's projections of the states", "program": "our DFT code", "known_error": "In our tests on 61 crystals, our DFT code and VASP agreed within 0.05 eV on a centre and 1 point on a share nine times in ten, but another choice of orbitals often changes a share by 10 to 60% of itself, and typically moves a centre by 0.1 eV, or by 0.3 for an early metal's d and 0.7 for a metal's p."}, "notes": ["Our DFT code projects the states on free atoms' orbitals, made orthogonal by Löwdin's method, and our own script averages over energy, so counts and shares are approximate.", "A shell's centre is the mean energy of the middle 80% of its filled states, over all its element's atoms, and its marks are the means around their 10% and 90% points. Its count includes its share of the bonds, so a formally empty shell has one too.", "In our tests against measurement (in arXiv:1505.05245 and arXiv:2007.11150), r²SCAN put the d states of Zn and Cd 1.6 to 3.2 eV too high.", "Energies are from the valence-band top, and states are counted down to −17 eV. A shell may have gaps between its marks, so its centre is a mean and needn't be a level. Weight in a distant band can pull a mark far out, and the centre too.", "The shares of the highest filled and the lowest empty state are means over any states that are degenerate with them. Those within 0.3 eV can differ, since a flatter band nearby can outweigh that state.", "The rest of the states lies in shells that aren't named, such as most elements' outer s, or in no orbital, as between the atoms. Most metals' empty p shells aren't projected on, so their neighbours' counts and shares take in part of that weight.", "The empty d shell of Ba is projected on for the shares, and not for the counts.", "The d shell of Ba is wide enough to take in part of the neighbours' states, so its weight in the filled states can be too high.", "These states are calculated without spin–orbit coupling, which would split Ba 5p and Sb 5p.", "The remaining notes are on the crystal's structure and ground state.", "Without spin–orbit coupling, a narrow gap in r²SCAN+rVV10 of a compound of Sb, Te, Hg or Tl can be too wide as well as too narrow.", "With spin–orbit coupling a gap in r²SCAN+rVV10 is usually too narrow, so it needn't be nearer the real one than the gap without."], "values": {"filled_shells": {"Ba 5p": {"electrons_per_atom": 6.0, "centre_eV": -13.59, "lower_mark_eV": -13.9, "upper_mark_eV": -13.0}, "Zn 3d": {"electrons_per_atom": 10.0, "centre_eV": -7.18, "lower_mark_eV": -7.3, "upper_mark_eV": -7.0}, "Sb 5s": {"electrons_per_atom": 1.8, "centre_eV": -8.61, "lower_mark_eV": -9.5, "upper_mark_eV": -6.6}, "Sb 5p": {"electrons_per_atom": 4.8, "centre_eV": -1.6, "lower_mark_eV": -3.8, "upper_mark_eV": -0.8}}, "shares_within_0.3_eV_of_the_valence_band_top_percent": {"Sb 5p": 80, "Ba 5d": 15, "Zn 3d": 1, "the rest": 4}, "shares_within_0.3_eV_of_the_conduction_band_bottom_percent": {"Ba 5d": 53, "Sb 5p": 20, "Sb 5s": 4, "the rest": 22}, "shares_of_the_highest_filled_state_percent": {"Sb 5p": 86, "Ba 5d": 9, "Zn 3d": 1, "the rest": 3}, "shares_of_the_lowest_empty_state_percent": {"Ba 5d": 27, "Sb 5p": 20, "Sb 5s": 14, "the rest": 38}}, "structure": {"cell": {"a": 4.772, "b": 17.942, "c": 8.403}, "sites": [["Ba", "4a", 0, 0.0328, 0], ["Ba", "4a", 0, 0.2096, 0.3168], ["Zn", "4a", 0, 0.4134, 0.1423], ["Sb", "4a", 0, 0.1607, 0.7083], ["Sb", "4a", 0, 0.4373, 0.7944]], "relaxed_in": "r²SCAN+rVV10", "starting_structure": "a calculated one from the Alexandria database"}, "ground_state": {"method": "r²SCAN+rVV10", "program": "our DFT code", "energy_above_hull_meV_per_atom": 61, "magnetic_order": "none"}, "notes_on_the_results": {"notes": ["The highest energy at which Ba 5p holds most of the states is −13.10 eV, and the next band begins 3.55 eV above that.", "The remaining notes are on the crystal's structure and ground state.", "The crystal lies 61 meV per atom above another structure of this formula, a measured one (COD 4315626) in space group Ibam."]}, "run_times": {"this_property": ["Our DFT code, r²SCAN+rVV10 single point with density of states, 2 runs (10 atoms, 196 k-points, 1,008-point k-mesh for the density of states): 62 to 75 s each on 16 vCPUs (AMD EPYC).", "Of these, the runs added for the analysis of the shells (methods run: r²SCAN+rVV10) used 17 vCPU-minutes.", "Of these, the runs added for the analysis of the band edges (methods run: r²SCAN+rVV10) used 20 vCPU-minutes.", "A calculation may also rest on runs that weren't added for it."]}}